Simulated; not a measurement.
{"formula": "Sc4ZrNi", "space_group": "P4/mmm", "property": "relaxed structure and formation energy", "method": {"name": "r²SCAN", "program": "dft", "known_error": "On alloys and other crystals with few anions or none in our tests, it missed measured formation enthalpies by 0.05 eV per atom and volumes by 1.5% on average. Its competing phases and elements may have used any of our builds. Put on one zero, their energies agreed within 0.13 meV per atom in nine of ten, but about one magnetic run in fifty ended in another state."}, "notes": ["A learned potential took the relaxation's first steps, and DFT finished it. No distortion of lower symmetry was looked for, except any that an order of spins or orbitals brings, so the crystal may be unstable against one.", "The hull is built from a list of measured and predicted phases of these elements, in the same method. Most of those were relaxed by a learned potential and then loosely by DFT, which in a few left the potential's cell as it was.", "In our tests the cohesive energies of 22 transition metals missed by 0.4 eV per atom on average, and a compound carries its elements' errors in proportion.", "The states at the Fermi level are averaged over about 0.1 eV.", "A label such as Sc1 counts that element's sites, in the structure's order.", "The formation energy is relative to hcp Sc (ferromagnetic in r²SCAN, unlike the real metal; the moments lower that metal by about 40 meV per Sc atom), ω-Zr (lower in r²SCAN than its usual form) and ferromagnetic fcc Ni.", "Our list of phases has no other structure of this formula, so none was compared."], "values": {"formation_energy_eV_per_atom": -0.109, "energy_above_hull_meV_per_atom": 70, "cohesive_energy_eV_per_atom": 4.52, "band_gap_eV": 0.0, "states_at_fermi_level_per_eV_per_atom": 1.15, "unenhanced_sommerfeld_coefficient_mJ_per_K2_per_mol_of_atoms": 2.71, "density_g_per_cm3": 4.2, "volume_Å3_per_atom": 21.72, "magnetic_order": "none", "dimensions_of_bonding": 3, "is_polar": false, "nearest_neighbours_Å": {"Sc–Ni": 2.71, "Sc–Sc": 3.05, "Zr–Zr": 3.17}, "neighbours": {"Sc1": "4 Ni at 2.71 Å and 9 Sc (1 at 3.05, 4 at 3.17 and 4 at 3.49 Å)", "Sc2": "8 Sc (4 at 3.17 and 4 at 3.49 Å) and 4 Zr at 3.21 Å [cuboctahedron]", "Zr": "4 Zr at 3.17 Å and 8 Sc at 3.21 Å [cuboctahedron]", "Ni": "8 Sc at 2.71 Å [cube]"}, "shortest_distances_of_other_pairs_Å": {"Ni–Ni": 3.17}, "lowest_mixture_of_other_formulas": [{"formula": "ScZrNi", "space_group": "Pnma", "share_of_atoms": 0.5, "formation_energy_eV_per_atom": -0.357, "structure_is_by_analogy": true}, {"formula": "Sc", "share_of_atoms": 0.5}], "energy_above_that_mixture_meV_per_atom": 70}, "structure": {"cell": {"a": 3.169, "c": 12.979}, "sites": [["Sc", "2g", 0, 0, 0.3826], ["Sc", "2h", 0.5, 0.5, 0.1767], ["Zr", "1a", 0, 0, 0], ["Ni", "1d", 0.5, 0.5, 0.5]], "relaxed_in": "r²SCAN", "before_relaxation": {"source": "a calculated one from the Alexandria database", "space_group": "P4/mmm", "cell": {"a": 3.201, "c": 12.666}, "sites": [["Sc", "2g", 0, 0, 0.3793], ["Sc", "2h", 0.5, 0.5, 0.176], ["Zr", "1a", 0, 0, 0], ["Ni", "1d", 0.5, 0.5, 0.5]]}}, "notes_on_the_results": {"notes": ["No lower state came from starting with parallel or opposed spins. The first, coarse run had moments, which died in the relaxation."]}, "run_times": {"relaxation_and_ground_state": ["The learned potential PET-OMat, first guess at the structure, which DFT may not use (6 atoms): 11 s on 4 vCPUs (AMD EPYC).", "r²SCAN single point, 19 runs: from 8 s (6 atoms, 400 k-points, light settings) to 53 s (12 atoms, 162 k-points, spin-polarised, light settings) on 4 vCPUs (AMD EPYC), summing to 6.7 min.", "r²SCAN single point, 2 runs (12 atoms, spin-polarised, light settings): 12 s (200 k-points) and 13 s (216 k-points) on 16 vCPUs (AMD EPYC).", "r²SCAN relaxation, 2 runs (6 atoms, 288 k-points, spin-polarised, 8 steps): 24 to 28 s each on 16 vCPUs (AMD EPYC).", "r²SCAN single point with band energies (6 atoms, 324 k-points, bands at 198 k-points): 15 s on 4 vCPUs (AMD EPYC).", "Together these used 49 vCPU-minutes."]}}